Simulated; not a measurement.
{"material": "amorphous Hf₇₉Ti₂₁ oxide", "nominal_atomic_percent": {"Hf": 26.33, "O": 66.67, "Ti": 7.0}, "how_its_cells_were_made": "The learned potential PET-MAD-S 1.6 cooled 6 melts of about 100 atoms (starting temperature 4100 to 4400 K) at 91 to 97 K/ps, with its pressure corrected to DFT's, to 45% of their starting temperature, and then to 300 K in a few ps. VASP, in r²SCAN+rVV10 without spin, then relaxed each glass's atoms and volume at 0 K. Springs kept the hot anions from pairing. So fast a quench leaves more disorder than a real glass has, and the composition may really crystallise or unmix.", "cell": "Number 3 of 6. One cell's values scatter about the glass's.", "atoms_in_the_cell": {"Hf": 26, "O": 66, "Ti": 7}, "structure": {"method": "A learned potential's quench, last relaxed in r²SCAN+rVV10 by our DFT code.", "cubic_cell_side_angstrom": 10.548, "positions_angstrom": {"Hf": [[5.95, 4.8, 0.29], [0.25, 1.59, 0.92], [7.58, 7.4, 1.88], [9.17, 10.23, 3.64], [1.48, 1.23, 4.13], [0.72, 4.5, 6.0], [7.64, 2.65, 2.45], [9.53, 2.13, 6.88], [1.94, 1.96, 7.99], [3.0, 8.37, 3.56], [4.26, 10.28, 5.57], [7.46, 4.32, 7.8], [3.83, 7.23, 0.48], [2.86, 10.47, 0.13], [0.53, 8.03, 1.41], [5.52, 6.67, 5.44], [7.81, 9.42, 6.41], [8.36, 5.13, 4.63], [7.54, 7.44, 8.74], [3.46, 5.19, 8.12], [0.35, 8.05, 5.36], [5.48, 1.88, 8.38], [4.15, 3.04, 5.58], [4.1, 2.17, 2.34], [6.2, 9.98, 0.57], [0.08, 9.75, 9.03]], "O": [[8.93, 6.08, 8.2], [1.45, 1.35, 9.88], [8.9, 8.61, 5.02], [2.36, 8.37, 5.6], [2.71, 1.22, 6.03], [2.88, 2.9, 3.93], [9.25, 8.9, 2.17], [7.63, 0.96, 3.51], [4.74, 8.36, 4.64], [0.5, 3.25, 7.66], [1.9, 6.36, 0.84], [7.22, 1.15, 1.05], [3.76, 1.29, 8.99], [10.28, 1.16, 2.83], [6.96, 5.38, 6.14], [5.04, 3.83, 7.5], [8.99, 2.82, 0.82], [6.31, 10.23, 5.42], [5.13, 1.78, 4.06], [8.72, 9.12, 8.15], [1.39, 5.77, 7.52], [6.5, 3.2, 9.59], [9.44, 0.62, 10.04], [7.87, 5.32, 0.7], [3.12, 10.39, 3.83], [6.74, 0.52, 9.16], [1.81, 5.29, 4.43], [0.12, 5.16, 10.06], [3.01, 7.11, 9.03], [10.07, 6.16, 5.25], [9.03, 4.19, 2.94], [4.1, 9.39, 7.31], [0.29, 0.69, 7.59], [6.46, 5.76, 8.95], [9.14, 4.1, 6.3], [3.69, 6.63, 2.73], [6.54, 9.05, 2.26], [7.16, 6.53, 3.74], [4.54, 9.03, 10.36], [8.8, 2.92, 8.69], [7.41, 8.34, 10.48], [2.12, 9.54, 8.95], [5.71, 6.65, 1.11], [8.63, 0.65, 5.71], [7.23, 3.28, 4.43], [0.41, 10.1, 4.7], [7.3, 2.38, 6.9], [4.58, 0.71, 1.06], [2.7, 8.75, 1.49], [4.06, 6.56, 6.76], [1.04, 7.86, 3.4], [4.1, 5.27, 10.16], [0.73, 3.61, 1.32], [0.35, 2.55, 5.19], [2.4, 3.75, 9.29], [2.67, 3.79, 6.67], [0.58, 8.2, 7.44], [9.7, 6.51, 1.82], [5.14, 1.46, 6.44], [0.73, 9.95, 0.62], [10.41, 7.83, 9.94], [4.61, 4.86, 4.63], [5.85, 3.39, 1.81], [3.3, 4.0, 1.71], [2.19, 1.31, 1.88], [6.63, 7.87, 6.95]], "Ti": [[2.0, 4.55, 0.34], [3.18, 4.99, 3.39], [8.05, 1.77, 9.98], [0.11, 6.42, 8.74], [6.84, 1.59, 5.19], [2.73, 8.28, 7.59], [9.62, 4.8, 1.17]]}}, "density": {"method": "The volume that VASP's r²SCAN+rVV10 gave after the learned potential's quench.", "known_error": "It was 4% from the measured density (root mean square) in 45 oxide glasses and dense films.", "g_per_cm3": 8.53}, "thermal_conductivity": {"method": "Calculated by the harmonic theory of Allen and Feldman, in r²SCAN+rVV10 without spin, by our plane-wave PAW DFT code. That relaxed the cell's atoms again at its volume, to 0.003 eV/Å, and found its force constants by perturbation theory, at 500 eV and Γ. They were interpolated to 4×4×4 wavevectors, with the long-ranged forces of the Born charges. A mode's diffusivity sums its couplings to the others by the heat flux, and we gave that sum's delta function a Gaussian's standard deviation of 1.2 meV, which is four spacings of the lower half of the modes. The modes have Bose–Einstein statistics, and the structure is frozen at every temperature. Anharmonicity, the long free paths of sound waves, any electrons' heat and a film's interfaces are left out.", "known_error": "It usually reads low, and it failed its check on films. For about 55 bulk oxide glasses at room temperature, it gave a median 0.8 of the measured value, and 0.65 to 1.1 for eight in ten. About a quarter of those were measured as diffusivities, which we multiplied by our own heat capacities. For 19 oxide and nitride films the median was 0.8 too, but that range was 0.5 to 1.6, and it predicted the changes between one laboratory's films no better than assuming none. In–Zn and In–Ga–Zn oxides read 0.45 to 0.75, and no oxide of Hf or Zr could be checked. Other temperatures are nearly unchecked, and the cold values can be much lower still, as Si₃N₄'s was at 100 K.", "at_300_k_w_per_m_k": 0.873, "along_x_y_and_z_at_300_k_w_per_m_k": [0.875, 0.889, 0.856], "by_temperature_w_per_m_k": {"100 K": 0.402, "150 K": 0.571, "200 K": 0.704, "250 K": 0.802, "300 K": 0.873, "400 K": 0.963, "500 K": 1.01, "600 K": 1.04}}, "dielectric_response": {"method": "Perturbation theory in r²SCAN+rVV10 by our DFT code, on a shifted 2×2×2 mesh, with the ions' part from the harmonic modes at Γ. One soft mode can dominate that part in a cell.", "known_error": "These weren't themselves checked against measurements. In 356 oxide cells both constants were a median 2% above those of a method in VASP, whose static constant erred by about 25% against measured oxides. That one was 1.6 to 1.8 times too high for five of nine films with much La or Zr, and only 0.4 to 0.6 of the four highest measured constants, those of Nb₂O₅, SrTa₂O₆, LaLuO₃ and a bismuth borate.", "electronic_dielectric_constant": 4.69, "static_dielectric_constant": 20.8, "mean_born_charges_e": {"Hf": 5.12, "O": -2.54, "Ti": 4.89}}, "run_times": ["r²SCAN+rVV10 relaxation, perturbation theory with a field and Allen–Feldman sums in our DFT code (99 atoms): 739 s on 16 vCPUs (AMD EPYC)."]}